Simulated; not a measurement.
{"formula": "BaClF", "space_group": "P4/nmm", "property": "elastic stiffness", "method": {"name": "r²SCAN, from the stresses under strains of about 1% with the atoms relaxed, at 0 K", "program": "dft", "known_error": "In our tests of r²SCAN on semiconductors and insulators without moments, the bulk modulus was typically 6% from the measured one (167 crystals), and the shear modulus 4%, mostly too high (57)."}, "notes": ["The constants are the independent ones, in Voigt's notation, with x along a and y in the plane of a and b.", "The first three moduli are a polycrystal's, as Hill's means of Reuss's and Voigt's bounds, and they give the sound speeds and the Debye temperature. The hydrostatic bulk modulus is a single crystal's, in the limit of zero pressure. The minimum conductivity is Cahill's estimate of what vibrations alone would carry in the same solid fully disordered, at high temperature, and isn't the crystal's.", "An elastically stable crystal can still have unstable vibrations.", "The remaining notes are on the crystal's structure and ground state.", "The gap of a halide in r²SCAN is typically 25 to 35% too narrow, by our tests."], "structure": {"origin_choice": 2, "cell": {"a": 4.405, "c": 7.24}, "sites": [["Ba", "2c", 0.25, 0.25, 0.2039], ["Cl", "2c", 0.25, 0.25, 0.6495], ["F", "2a", 0.75, 0.25, 0]], "relaxed_in": "r²SCAN", "starting_structure": "a measured one from the Crystallography Open Database"}, "values": {"bulk_modulus_GPa": 46.7, "shear_modulus_GPa": 20.8, "young_modulus_GPa": 54.3, "poisson_ratio": 0.31, "elastically_stable": true, "elastic_constants_GPa": {"C11": 77.0, "C12": 26.0, "C13": 37.4, "C33": 65.2, "C44": 21.1, "C66": 24.4}, "density_g_per_cm3": 4.53, "hydrostatic_bulk_modulus_GPa": 46.7, "bulk_modulus_bounds_GPa": [46.7, 46.7], "shear_modulus_bounds_GPa": [20.3, 21.2], "universal_anisotropy_index": 0.21, "bulk_over_shear_modulus": 2.25, "young_moduli_along_x_y_z_GPa": [55.2, 55.2, 38.0], "linear_compressibilities_along_x_y_z_per_TPa": [7.1, 7.1, 7.2], "longitudinal_sound_speed_km_per_s": 4.05, "transverse_sound_speed_km_per_s": 2.14, "mean_sound_speed_km_per_s": 2.39, "debye_temperature_K": 249, "minimum_lattice_thermal_conductivity_W_per_m_K": 0.57}, "measured": ["The measured bulk modulus is 44 GPa, at room temperature, by ultrasound and Brillouin scattering, on a single crystal (Decremps et al., The European Physical Journal B, 1998).", "The measured elastic constants are C₁₁ = 71.9 GPa, C₁₂ = 28.2 GPa, C₁₃ = 31.9 GPa, C₃₃ = 65.6 GPa, C₄₄ = 20.4 GPa and C₆₆ = 23.8 GPa (quoted by Yedukondalu et al., Physical Review B, 2011).", "Crystals usually soften as they warm, so a modulus that is measured at room temperature tends to lie below the true one at 0 K.", "Measured: bulk modulus 62 GPa.", "Measured: bulk modulus 45 GPa (powder, high-pressure X-ray diffraction).", "Measured: density 4.51 g/cm³ (tetragonal, 291 K)."], "ground_state": {"method": "r²SCAN", "program": "dft", "energy_above_hull_meV_per_atom": 0, "magnetic_order": "none"}, "run_times": {"this_property": ["r²SCAN relaxation in a fixed cell for the elastic constants, 5 runs (6 atoms, 128 k-points): from 5 s (1 step) to 14 s (3 steps) on 4 vCPUs (AMD EPYC), summing to 50 s."]}}